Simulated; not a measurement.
{"step": "SiOCH(CH2N(CH3)2)(CH3)* → dmap* + Si*", "abbreviations": {"dmap": "1-dimethylamino-2-propoxide, C5H12NO"}, "face": "NiSi₂(111)", "about": "Part of a network of reactions for the thermal atomic layer deposition of NiSi2 on itself. The slab was cut from the crystal at rev-vdW-DF2's lattice (a = 5.437 Å), and is 10.9 Å thick, with its lowest 50% of atoms held and Si outermost. In rev-vdW-DF2 it had the lowest surface energy of 18 endings of 9 low-index faces that aren't polar, each in its smallest cell, at chemical potentials midway between those of the film's equilibria with its two neighbouring solids. In rev-vdW-DF2's tests of this slab with Cl, CO and an adatom, a finer k-mesh than the energies' moved an energy of adsorption by up to 0.02 eV (2.5%), a wider cell (where the site was the same) by 0.009 eV (1.1%), and more held layers by 0.01 eV (1.2%), where the percentages are of those energies' mean size.", "method": "Plane-wave PAW DFT in our DFT code. rev-vdW-DF2 made the structures and vibrations, from starts that learned potentials proposed, and r²SCAN+rVV10, optB88-vdW and RPBE are single points on those structures. optB88-vdW is close kin to rev-vdW-DF2, so their agreement shows little, and RPBE has no dispersion, so it binds large fragments too weakly. A star marks what is adsorbed. Each fragment is alone in its cell on a clean face, where a film that grows is crowded and rough. Energies are electronic, with no zero-point energy unless they say so. The slab is Ni36Si72, with its lowest 54 atoms held, in a cell of 1.15 nm² by 30 Å, with a dipole correction. Its k-mesh is 2×2 shifted for structures and 3×3 shifted for energies, which are extrapolated from a Gaussian smearing of 0.2 eV. Each energy had a search for lower electronic states. rev-vdW-DF2's also tested for a magnet, and the other methods have spin only where it found one. Wavenumbers are with the slab held still, so by the reduced mass the stretch of a bond to one of its atoms is too low, by up to about half where that atom is much the lighter. Reactants and products are each at their lowest found, and apart, from runs that aren't among those timed here. Atoms count as bonded within 1.22 times the sum of their covalent radii plus 0.1 Å, and hollows of different stacking aren't told apart.", "search": "The learned potential PET-MAD began 18 scans and 40 guesses with the bonds half made, and refined the lowest, which it also tried at 24 other places. Another learned potential climbed from 32 copies of the lowest tops. DFT tried 3 of the lowest paths, and a lower one may exist. Moves between sites and conformers are taken to be faster than the step. One calculator jumped between all these structures, which is the likely cause of any warning on its trajectory's energy.", "known_errors": ["Against 15 barriers of small molecules on Ru, Rh, Ir and NiAl, derived from measurements (three are those of functionals that match molecular beams, one of them RPBE), the mean absolute error was 0.41 eV (46% of the mean size) in rev-vdW-DF2, 0.50 (55%) in r²SCAN+rVV10, 0.35 (39%) in optB88-vdW and 0.16 (18%) in RPBE. On average rev-vdW-DF2 put the 7 from the gas 0.56 eV (77%) too low, the 5 splittings on the surface 0.29 eV (31%) too low and the 3 recombinations 0.28 eV (22%) too high. In rev-vdW-DF2, 29 differences between them of over 0.2 eV (0.87 on average) were 58% off, and 86% had the right sign. So rev-vdW-DF2 missed our pass mark (0.2 eV and 25%, with differences under 50% off and 85% right in sign). RPBE met it. Trends between faces are barely tested. No measured case had a halogen, a precursor or a large ligand, or was on Mo or a silicide.", "A random 162 steps were searched again on PET-MAD alone, about three times as hard and from another seed. In rev-vdW-DF2 its top was over 0.1 eV lower (about 14% of a typical barrier) in 24, and that much higher in 11. Only 10 of the lower ones were converged saddles that lead to the products, and those were at most 0.5 eV lower.", "As a test of the program alone, VASP made r²SCAN+rVV10 single points on the same structures for 1099 steps of smaller fragments without spin. Its barriers differed from our DFT code's by a mean 0.004 eV (0.6% of their mean size), and by at most 0.03."], "outcome": "In DFT a rough band between a minimum of the reactants and one of the products showed no saddle above both, so the top is the highest minimum on it.", "top_above_the_reactants_eV": {"rev-vdW-DF2": 0.11, "r²SCAN+rVV10": 0.12, "optB88-vdW": 0.08, "RPBE": 0.07, "range": "0.05 eV, of values near zero (0.04 eV without RPBE)"}, "reaction_energy_eV": {"rev-vdW-DF2": -0.59, "r²SCAN+rVV10": -0.64, "optB88-vdW": -0.63, "RPBE": -0.76, "range": "0.17 eV, 26% of their mean size (0.05 eV without RPBE)", "signs": "agree"}, "rates": {"about": "By transition-state theory, at kT/h over the highest in free energy of the top and the two sides, with no tunnelling, diffusion or count of equivalent paths. Where two fragments meet, a constant is per site, and is to be multiplied by both coverages. The adsorbate's atoms vibrate harmonically on a rigid slab, with imaginary modes and those under 50 cm⁻¹ raised to that, which understates the entropy of what is loosely bound.", "°C": [200, 300, 400], "forward": {"rev-vdW-DF2_zero_point_change_to_the_top_eV": 0.0, "rev-vdW-DF2_prefactor_over_the_top_at_300_°C_per_s": "2.3e+13", "log10_rate_constant_per_s": {"rev-vdW-DF2": [12.1, 12.4, 12.6], "r²SCAN+rVV10": [12.0, 12.3, 12.6], "optB88-vdW": [12.4, 12.6, 12.8], "RPBE": [12.5, 12.7, 12.9], "range": [0.5, 0.4, 0.3], "range_without_RPBE": [0.4, 0.3, 0.2]}}, "backward": {"rev-vdW-DF2_zero_point_change_to_the_top_eV": -0.01, "rev-vdW-DF2_prefactor_over_the_top_at_300_°C_per_s": "2.5e+13", "log10_rate_constant_per_s": {"rev-vdW-DF2": [6.0, 7.4, 8.4], "r²SCAN+rVV10": [5.4, 6.9, 7.9], "optB88-vdW": [5.8, 7.2, 8.2], "RPBE": [4.6, 6.2, 7.4], "range": [1.4, 1.2, 1.0], "range_without_RPBE": [0.6, 0.5, 0.5]}}}, "in_rev-vdW-DF2": {"apart": {"SiOCH(CH2N(CH3)2)(CH3)*": "N to 1 Si; O to 1 Si; Si to 1 Ni and 2 Si", "dmap*": "O to 1 Si; N to 1 Si", "Si*": "Si to 1 Ni and 3 Si"}, "along_the_path": {"before": {"eV_against_the_top_on_the_structures_mesh": -0.12, "parting_O19–Si20_Å": 1.98, "bonded": "N to 1 Si; O to 1 Si; Si to 1 Ni and 2 Si"}, "top": {"eV_against_the_top_on_the_structures_mesh": 0.0, "parting_O19–Si20_Å": 2.82, "bonded": "N to 1 Si; O to 1 Si; Si to 1 Ni and 2 Si"}, "after": {"eV_against_the_top_on_the_structures_mesh": 0.0, "parting_O19–Si20_Å": 2.82, "bonded": "N to 1 Si; O to 1 Si; Si to 1 Ni and 2 Si"}}, "at_the_top": {"bonds_to_the_slab_Å": {"N10–Si(s)": [2.1], "O19–Si(s)": [1.7], "Si20–Ni(s)": [2.43], "Si20–Si(s)": [2.43, 2.48]}, "own_bonds_Å": {"C1–C5": 1.52, "C5–C7": 1.55, "C7–N10": 1.5, "N10–C11": 1.49, "N10–C15": 1.49, "C5–O19": 1.43}, "bader_charge_e": -0.61, "bader_charges_e": {"C1": 0.03, "C5": 0.49, "C7": 0.26, "N10": -1.09, "C11": 0.27, "C15": 0.27, "O19": -1.33, "Si20": 0.21}, "work_function_eV": {"clean": 4.74, "with_it": 3.64}, "d_band_centre_of_the_bonded_atoms_when_clean_eV": -2.67, "largest_move_of_a_slab_atom_Å": 0.15, "wavenumbers_cm-1": "58 84 89 111 125 139 171 211 216 241 255 266 269 294 300 343 409 426 460 488 611 798 864 893 930 966 993 1031 1073 1086 1107 1136 1164 1208 1260 1287 1329 1354 1364 1385 1407 1418 1427 1429 1433 1444 1447 1453 2893 2908 2926 2931 2941 2953 3000 3009 3011 3029 3038 3041", "structure_Å": "C1 0.00 0.00 3.87; H2 0.21 -1.07 3.71; H3 -0.96 0.10 4.41; H4 0.80 0.42 4.50; C5 -0.07 0.72 2.54; H6 0.89 0.59 2.00; C7 -0.35 2.23 2.71; H8 -0.48 2.47 3.78; H9 -1.29 2.50 2.20; N10 0.70 3.18 2.18; C11 0.35 4.54 2.67; H12 0.45 4.57 3.77; H13 1.04 5.27 2.22; H14 -0.68 4.79 2.37; C15 2.05 2.83 2.69; H16 2.01 2.71 3.78; H17 2.74 3.64 2.43; H18 2.41 1.91 2.22; O19 -1.10 0.10 1.76; Si20 -3.65 1.29 1.58; Si(s) 0.71 3.26 0.08; Si(s) -1.15 -0.02 0.07; Ni(s) -3.07 1.03 -0.77; Si(s) -5.06 -0.03 0.11; Si(s) -3.17 3.26 0.14"}}, "notes": ["Another path has a saddle in rev-vdW-DF2, at +0.33 eV from this top."], "run_times": ["a search for a fragment's poses with the learned potential PET-MAD (128 atoms): 1,270 s on 16 vCPUs (AMD EPYC).", "a search for a step's saddles with the learned potential PET-MAD (128 atoms): 2,898 s on 16 vCPUs (Intel Xeon).", "rev-vdW-DF2 search for a saddle and its ends in our DFT code, with the learned potential PET-MAD choosing the steps, 2 runs (128 atoms): 384 to 1,628 s each on 16 vCPUs (AMD EPYC).", "rev-vdW-DF2 relaxation of a slab in our DFT code (108 atoms): 33 s on 16 vCPUs (AMD EPYC).", "rev-vdW-DF2 single point on a slab in our DFT code, with a search for lower electronic states, 3 runs (108 to 128 atoms): 26 to 558 s each on 16 vCPUs (AMD EPYC, Intel Xeon).", "r²SCAN+rVV10 single point on a slab in our DFT code, with a search for lower electronic states, 2 runs (108 to 128 atoms): 154 to 192 s each on 16 vCPUs (AMD EPYC).", "optB88-vdW single point on a slab in our DFT code, with a search for lower electronic states, 2 runs (108 to 128 atoms): 47 to 265 s each on 16 vCPUs (AMD EPYC, Intel Xeon).", "RPBE single point on a slab in our DFT code, with a search for lower electronic states, 2 runs (108 to 128 atoms): 34 to 98 s each on 16 vCPUs (AMD EPYC, Intel Xeon).", "searches for saddles and their ends with a learned potential, and not DFT (128 atoms): 10 s on one shared H100.", "rev-vdW-DF2 force constants of an adsorbate by finite differences in our DFT code, 4 runs (128 atoms): 768 to 1,796 s each on 16 vCPUs (AMD EPYC, Intel Xeon)."]}